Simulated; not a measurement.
{"material": "amorphous Ge₄₁Sb₂₅Se₃₄", "nominal_atomic_percent": {"Ge": 41.0, "Sb": 25.0, "Se": 34.0}, "how_its_cells_were_made": "A learned potential (a NEP) cooled 6 melts of about 100 atoms (starting temperature 1200 K) at 0.7 K/ps, under 0.3 GPa, and another, PET-MAD, annealed them. VASP, in r²SCAN+rVV10 without spin, then relaxed each glass's atoms and volume at 0 K. The melts were cooled under a load, which was chosen to bring six trial glasses near their measured densities. So fast a quench leaves more disorder than a real glass has, and the composition may really crystallise or unmix.", "cell": "Number 2 of 6. One cell's values scatter about the glass's.", "atoms_in_the_cell": {"Ge": 42, "Sb": 26, "Se": 35}, "structure": {"method": "A learned potential's quench, last relaxed in r²SCAN+rVV10 by our DFT code.", "cubic_cell_side_angstrom": 14.152, "positions_angstrom": {"Ge": [[5.39, 6.01, 7.29], [4.13, 0.05, 6.56], [8.56, 3.98, 6.69], [13.43, 6.76, 7.1], [13.34, 11.83, 0.09], [11.77, 9.99, 0.36], [11.22, 11.2, 7.31], [1.18, 10.74, 13.4], [8.07, 2.79, 2.36], [10.9, 4.59, 10.63], [9.74, 12.37, 12.66], [13.73, 12.21, 2.53], [1.71, 1.67, 10.91], [4.85, 0.82, 1.43], [2.9, 6.24, 6.41], [6.14, 14.01, 12.24], [7.06, 5.03, 2.15], [4.21, 10.94, 10.53], [12.23, 14.04, 10.68], [1.11, 14.14, 2.64], [4.32, 11.84, 3.85], [9.95, 6.26, 0.0], [7.98, 6.2, 12.64], [5.13, 11.68, 12.7], [11.72, 10.77, 9.79], [11.46, 11.72, 3.52], [0.84, 9.25, 1.24], [13.38, 4.78, 3.44], [8.28, 0.22, 13.37], [6.07, 5.76, 14.14], [3.26, 13.13, 2.01], [9.36, 8.95, 5.31], [3.03, 12.31, 13.85], [5.35, 13.49, 8.79], [4.57, 1.44, 13.24], [2.45, 4.37, 13.38], [2.24, 6.79, 13.4], [2.32, 0.45, 13.04], [5.78, 5.17, 4.29], [1.68, 3.45, 8.31], [10.47, 3.22, 2.07], [5.42, 2.89, 5.5]], "Sb": [[9.1, 6.78, 2.5], [11.62, 13.88, 6.82], [11.96, 4.51, 0.26], [9.21, 7.2, 9.03], [3.28, 6.94, 10.0], [6.94, 10.17, 14.15], [9.97, 13.7, 4.49], [11.74, 7.15, 10.38], [11.28, 2.63, 12.4], [0.31, 9.63, 11.13], [0.45, 1.52, 0.59], [10.59, 8.4, 12.74], [5.55, 9.37, 4.06], [5.11, 10.17, 6.85], [7.48, 0.23, 1.78], [11.81, 1.07, 2.84], [1.89, 3.69, 1.76], [4.86, 3.97, 12.35], [11.76, 3.61, 8.28], [8.27, 4.77, 10.38], [7.27, 12.09, 6.38], [7.92, 8.81, 11.8], [10.78, 6.04, 6.91], [1.07, 0.86, 5.19], [2.35, 9.52, 9.05], [12.89, 2.54, 5.04]], "Se": [[4.12, 2.71, 2.73], [0.66, 3.64, 11.93], [9.56, 2.2, 8.06], [10.7, 4.97, 3.76], [5.73, 13.68, 4.65], [0.13, 6.54, 4.87], [0.42, 1.47, 8.85], [11.93, 13.55, 13.35], [5.96, 7.99, 1.13], [6.63, 0.85, 10.11], [8.98, 10.19, 7.52], [7.11, 6.72, 5.7], [7.99, 2.34, 4.79], [10.07, 12.83, 10.19], [3.53, 2.77, 9.73], [3.2, 13.08, 9.82], [7.84, 10.77, 4.11], [8.72, 2.59, 12.94], [2.33, 7.47, 1.51], [10.04, 10.86, 1.74], [4.07, 7.85, 12.31], [1.1, 10.48, 3.26], [12.82, 8.29, 1.61], [0.35, 5.37, 8.88], [13.86, 12.87, 5.84], [11.79, 9.96, 5.19], [13.71, 12.25, 9.81], [3.75, 6.42, 4.11], [3.14, 11.79, 6.04], [5.76, 7.35, 9.25], [0.24, 7.19, 12.25], [2.6, 3.76, 6.16], [14.01, 8.95, 7.69], [6.21, 3.71, 7.76], [6.42, 11.38, 9.53]]}}, "density": {"method": "The volume that VASP's r²SCAN+rVV10 gave after the learned potential's quench.", "known_error": "It was about 4% under the measured density in 32 chalcogenide glasses and films.", "g_per_cm3": 5.26}, "thermal_conductivity": {"method": "Calculated by the harmonic theory of Allen and Feldman, in r²SCAN+rVV10 without spin, by our plane-wave PAW DFT code. That relaxed the cell's atoms again at its volume, to 0.003 eV/Å, and found its force constants by perturbation theory, at 300 eV and Γ. They were interpolated to 4×4×4 wavevectors, with the long-ranged forces of the Born charges. A mode's diffusivity sums its couplings to the others by the heat flux, and we gave that sum's delta function a Gaussian's standard deviation of 0.4 meV, which is four spacings of the lower half of the modes. The modes have Bose–Einstein statistics, and the structure is frozen at every temperature. Anharmonicity, the long free paths of sound waves, any electrons' heat and a film's interfaces are left out.", "known_error": "It usually reads low, and it failed its check on changes. For about 35 chalcogenide glasses and films at room temperature, it gave a median of about 0.75 of the measured value, and 0.6 to 1.15 for eight in ten. Most bulk selenides read about 0.7, as did Ge₂Sb₂Te₅, the best-measured film, while one laboratory's films and two Te-rich glasses mostly read high. It followed the changes among bulk Ge–Ga–Se glasses, but among like tellurides it did worse than assuming none. Other temperatures are unchecked, and many such glasses soften or crystallise below 600 K.", "at_300_k_w_per_m_k": 0.164, "along_x_y_and_z_at_300_k_w_per_m_k": [0.164, 0.147, 0.181], "by_temperature_w_per_m_k": {"100 K": 0.149, "150 K": 0.158, "200 K": 0.161, "250 K": 0.163, "300 K": 0.164, "400 K": 0.165, "500 K": 0.166, "600 K": 0.166}}, "dielectric_response": {"method": "Perturbation theory in r²SCAN+rVV10 by our DFT code, on one shifted k-point, with the ions' part from the harmonic modes at Γ. One soft mode can dominate that part in a cell.", "known_error": "These weren't checked against measurements, and defect levels in a quenched cell's gap can inflate them. In 99 chalcogenide cells the electronic constant was a median 6% above that of a method in VASP, and the static one 9%. In this cell, the program warned that the k-points may be too few for this response.", "electronic_dielectric_constant": 16.5, "static_dielectric_constant": 25.6, "mean_born_charges_e": {"Ge": 1.34, "Sb": 0.84, "Se": -2.23}}, "run_times": ["r²SCAN+rVV10 relaxation, perturbation theory with a field and Allen–Feldman sums in our DFT code (103 atoms): 1,051 s on 16 vCPUs (AMD EPYC)."]}